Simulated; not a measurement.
{"formula": "Ca4TiN4", "space_group": "P-1", "property": "point defect", "of": {"defect": "Ca on Ti's site"}, "method": {"name": "HSE06 supercell at one k-point, with the atoms held where r²SCAN left them after a search in PBEsol, and corrected for its size", "program": "VASP 6.6.1, with our DFT code for the band gap and the permittivities, and pydefect 0.10.1 for the correction", "known_error": "This sort of defect wasn't checked systematically, but donors' levels deeper than 0.1 eV were 0.3 eV from measured ones on average, and anion vacancies' 0.5 eV; it binds localised holes less deeply than our study in r²SCAN, by up to 2 eV in the widest gaps."}, "notes": ["Charges from +4 to −2 were calculated, in a supercell of 54 atoms whose images lie 9.8 Å apart. There, at one mean-value k-point, away from Γ, VASP relaxed 23 defect structures with PBEsol, and then, with r²SCAN, the best at each charge that the defect held. A relaxation stops, often at its first step in the second functional, once it is predicted to gain under 4 meV more in the first or 8 meV in the second, and that gain is counted. One that runs out of steps may have up to 50 meV left. The size correction (after Kumagai and Oba) uses a static permittivity of 14.0 to 18.1 by axis.", "Each charge's spin was chosen at a k-point that splits degenerate levels, and in PBEsol unless another came close there, so a higher one may be the true one. Only the nearest neighbours are listed, so longer bonds may be left out.", "The remaining notes are on the crystal's structure and ground state.", "The gap in r²SCAN is typically 20 to 30% too narrow, by our tests."], "caution": "Some of these results are doubtful; see the notes after them.", "values": {"host_band_gap_eV": 2.48, "stable_charges": [2, -1, -2], "further_charges_may_be_stable": true, "transition_levels": [{"charges": "+2/-1", "above_valence_band_eV": 1.0, "below_conduction_band_eV": 1.48}, {"charges": "-1/-2", "above_valence_band_eV": 1.0, "below_conduction_band_eV": 1.48}]}, "structure": {"cell": {"a": 5.972, "b": 6.009, "c": 8.957, "alpha": 71.69, "beta": 79.55, "gamma": 67.97}, "sites": [["Ca", "2i", 0.2287, 0.4204, 0.3231], ["Ca", "2i", 0.2358, 0.9543, 0.1063], ["Ca", "2i", 0.2611, 0.7703, 0.5189], ["Ca", "2i", 0.2706, 0.5191, 0.9274], ["Ti", "2i", 0.284, 0.1523, 0.7435], ["N", "2i", 0.0294, 0.2916, 0.8898], ["N", "2i", 0.1186, 0.1674, 0.5718], ["N", "2i", 0.482, 0.3649, 0.696], ["N", "2i", 0.487, 0.824, 0.8639]], "relaxed_in": "r²SCAN", "starting_structure": "a measured one from the Crystallography Open Database"}, "ground_state": {"method": "r²SCAN", "program": "our DFT code", "energy_above_hull_meV_per_atom": 0, "magnetic_order": "none"}, "notes_on_the_results": {"notes": ["VASP then ran HSE06 on eight of the defect's structures and on the perfect cell, with the atoms held. Those are the states that were stable in r²SCAN or might become so, and the hybrid hasn't tested any other charge. The valence-band top is the perfect cell's highest level, moved by r²SCAN's step from its k-point to the true top, and the gap of 2.5 eV is HSE06's by our DFT code.", "As the Fermi level rises through the gap, the defect's charge goes from +2 to −1, then −2. (+2/−1) lies 1.00 eV above the valence-band top and 1.48 eV below the conduction-band bottom. It takes more than one electron at once (negative U), and there the charge +1 lies 0.02 eV higher and 0 lies 0.40 eV higher. (−1/−2) lies 1.00 eV above the valence-band top and 1.48 eV below the conduction-band bottom.", "Counting from the valence-band top, the study from r²SCAN's energies, in the same gap, has (+3/+2) at 0.14 eV; (+2/−1) at 0.89 eV; (−1/−2) at 1.03 eV. That study's energy at a charge of −1 isn't plain r²SCAN's, whose self-interaction tends to spread a carrier. The trapped hole's energy is taken from its orbital, as calculated in the same structure without that carrier.", "At a charge of −2, it has 4 N at 2.24 to 2.30 Å, where Ti had 4 N at 1.93 to 1.97 Å. At a charge of −1, with one unpaired electron and 71% of the atoms' spin on one N, it has 4 N at 2.25 to 2.30 Å, where Ti had 4 N at 1.93 to 1.97 Å, and lies 0.3 Å off the site. At a charge of +2, with two unpaired electrons and 85% of the atoms' spin on two N, it has 5 N at 2.23 to 2.52 Å, where Ti had 4 N at 1.93 to 1.97 Å, and lies 0.7 Å off the site, and 2 N atoms have moved 1.4 to 1.5 Å off their sites, and two N have formed a bond of 1.31 Å.", "At a charge of +3, HSE06 leaves a force of 2.6 eV/Å, net of any in the perfect cell, on an atom of a localised state that misses being stable by 0.02 eV, so that state might gain up to some tenths of an eV by relaxing. With self-interaction taken out, the study in r²SCAN traps a hole 1.03 eV from the valence-band top, at a charge of −1. Methods can differ by half an eV or more on such a carrier, even on one structure.", "HSE06 often makes so wide a gap too narrow, by a few tenths of an eV or, in the widest, by over 2 eV, so levels may lie further from one edge or both than is given, and one just inside the true gap may be missed."]}, "run_times": {"this_property": ["Our DFT code, r²SCAN single point (18 atoms, 32 k-points): 10 s on 4 vCPUs (AMD EPYC).", "Our DFT code, HSE06 single point (18 atoms, 32 k-points): 2.0 min on 16 vCPUs (AMD EPYC).", "Our DFT code, r²SCAN single point with band energies (18 atoms, 75 k-points, bands at 4 k-points): 7 s on 16 vCPUs (AMD EPYC).", "Our DFT code, r²SCAN DFPT Γ-point phonons, permittivity and Born charges with their ground state (18 atoms, 60 k-points, further k-points of its own for the field's response): 84 s on 16 vCPUs (AMD EPYC).", "pydefect, finite-size charge corrections, 39 runs: 1 to 3 s each on 4 vCPUs, summing to 88 s.", "Its runs, timed or not, include those on the perfect crystal, and the semilocal search for the defect's structures."]}}